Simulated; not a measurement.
{"material": "amorphous SiO₂/largely crystalline HfO₂ with an oxide layer of 75% Ge and 25% Dy", "family": "dipole layers between amorphous silica and largely crystalline hafnia", "design": {"dopant": "Dy", "codopant": "Ge", "share": 75}, "added_cations_1e14_per_cm2": {"Dy": 1.81, "Ge": 5.44}, "method": "Learned potentials made this structure. NEP89 quenched the two films, and PET-MAD relaxed them, and then, with every mass set to 25 u, melted the middle of the stack at 5000 K, held it at 3200 K for 4.5 ps, cooled it to 1400 K in 9 ps and then to 100 K, and relaxed it. r²SCAN in our DFT code at 500 eV (PAW, Γ point, dipole correction) then relaxed it for up to 12 steps, towards 0.12 eV/Å. Atoms tagged 0 stayed where the potentials put them, and those tagged 2 moved as one body. The undoped stacks' and crystalline oxides' values were calculated beforehand in our DFT code, with the same PAW files. A threshold shift is the vacuum step of a blank, which is the same stack with a layer of HfO₂, less this stack's. The learned potential is poor for open 4f shells, so it melted Y in place of Dy, and only the DFT relaxation tells the two apart. There Dy is trivalent, with its 4f electrons held in the core, so their levels are left out of the gap.", "check_against_measurements": "This method missed its check: for six elements, differences between mean shifts were 0.32 V off, where 0.25 was allowed and predicting no change gives 0.44. That supports a large change's direction, and not its size. The other quantities are unchecked. Measured with Dy alone, in other stacks: about −0.25 V from a 1 nm cap, of which an unknown share reached the interface (Van Elshocht et al., Journal of Vacuum Science and Technology B 27, 209, 2009). No measured shift was compared for Ge.", "limits": "There is no silicon channel, gate metal or fixed charge, and the layer was put at the interface by hand. The potentials have no explicit long-range electrostatics. PET-MAD's energies favour large dipoles more than r²SCAN's do, so it probably exaggerates differences between layers. The slab's free faces can set its gap. The melt's height is fixed by an assumed volume for each oxide, which the added thickness mostly repeats.", "note": "This is one small glass. Its step scatters from glass to glass by 0.6 to 1.2 V, depending on the layer, so only the mean of many is a prediction. A state's shares are as our DFT code divides it among the atoms, and another division would give other shares.", "caution": "Some of these results are doubtful; see the notes after them.", "zero_of_the_shifts": "The blank only adds HfO₂ to HfO₂, which should shift nothing, yet its vacuum step lies 0.26 ± 0.05 V from that of the stack with no layer, for an unknown cause. So the zero of these shifts is unsure by about that much, and those from the blank were mostly more negative than the measured ones. This layer's mean shift is negative from the blank and positive from the stack with no layer, so the calculation doesn't show which way it moves a threshold.", "threshold_shift_of_all_cells_V": {"mean": -0.14, "standard_error": 0.072, "cells": 127, "mean_from_the_stack_with_no_layer": 0.128}, "r2SCAN": {"vacuum_step_hafnia_less_silica_eV": -1.703, "slab_gap_eV": 3.787, "highest_filled_state_shares": {"O": 0.95, "Si": 0.0, "Hf": 0.04, "Dy": 0.0, "Ge": 0.01}, "lowest_empty_state_shares": {"O": 0.6, "Si": 0.01, "Hf": 0.07, "Dy": 0.02, "Ge": 0.3}, "threshold_shift_V": 0.532, "largest_force_left_eV_per_angstrom": 0.094, "dopants": {"Dy": {"effective_coordination_number": 4.65, "oxygen_bond_angstrom": 2.224, "share_of_its_oxygens_on_Si": 0.27, "share_of_its_oxygens_on_Hf": 0.55}, "Ge": {"effective_coordination_number": 3.91, "oxygen_bond_angstrom": 1.766, "share_of_its_oxygens_on_Si": 0.1, "share_of_its_oxygens_on_Hf": 0.6}}, "Si_O_Si_bridges": 45, "oxygens_on_one_Si": 6, "O_O_bonds": 0}, "structure_from_the_learned_potentials": {"cell_angstrom": [10.5, 10.5, 29.0], "elements": "O O O O O Si Si O O O O O O O Si O O Si O O O Si Si Si Si O O Si O O O Si O Si O O O O O O O Si O O O Si O Si O O Si Si O O Si O Si O O Si Si O O O Si O Si O O Si O Si Hf Hf Hf Hf Hf O O O O Hf O O Hf O Hf Hf Hf O O O O Hf O Hf O O O O O O O O O O O O O O O Hf Hf O Hf O Hf O O O Hf O Hf O O O O Hf O Hf O Hf Hf Hf O O O O O O O O O Hf O Dy Ge Ge Ge O O O O O Ge Ge O O O Ge O Dy O O O O O", "tags": "11101111001111100001111010001011000001101101100001000001001011000110000121212121212221212211122211122221221121121221221211112211111121221221221111111111111111111111111", "positions_angstrom": [[1.414, 8.637, 12.546], [0.144, 0.409, 12.286], [2.115, 4.376, 9.949], [6.349, 4.383, 5.708], [6.985, 8.858, 9.354], [2.244, 7.374, 11.962], [1.892, 4.489, 11.532], [2.762, 7.713, 10.467], [3.03, 7.819, 6.06], [0.044, 4.913, 8.438], [8.466, 1.904, 11.64], [9.387, 4.412, 14.193], [7.81, 4.622, 11.05], [5.362, 5.28, 11.21], [1.63, 10.245, 12.204], [4.617, 9.996, 6.229], [5.6, 1.878, 5.714], [1.66, 4.864, 8.495], [2.139, 3.711, 7.462], [1.404, 6.02, 11.807], [8.544, 8.556, 15.199], [8.113, 3.096, 10.599], [2.496, 8.974, 9.458], [7.954, 4.515, 5.972], [6.782, 5.854, 10.678], [3.749, 8.804, 8.409], [10.024, 2.492, 7.394], [2.183, 3.877, 5.842], [7.048, 2.655, 9.485], [4.959, 3.397, 7.788], [9.999, 0.334, 9.869], [0.41, 3.933, 13.867], [3.728, 3.622, 5.412], [8.817, 10.15, 6.108], [9.662, 0.844, 5.377], [1.021, 2.878, 5.246], [1.15, 9.013, 8.407], [5.851, 3.157, 12.738], [6.526, 6.303, 9.132], [2.187, 6.271, 7.9], [1.487, 5.083, 14.386], [4.851, 3.76, 11.649], [5.723, 0.973, 8.187], [9.507, 8.321, 9.784], [2.27, 10.176, 10.628], [6.803, 7.678, 8.259], [1.872, 5.429, 5.433], [10.202, 9.527, 8.891], [5.679, 7.827, 7.09], [2.413, 0.442, 13.445], [5.149, 3.364, 6.16], [10.038, 2.383, 5.766], [9.385, 9.998, 7.61], [8.171, 4.303, 7.588], [5.798, 0.552, 6.605], [4.681, 2.759, 10.316], [9.48, 3.697, 8.336], [8.848, 3.365, 5.226], [0.723, 3.65, 12.283], [4.233, 8.568, 6.895], [8.066, 8.521, 10.556], [9.502, 3.158, 9.818], [7.244, 10.468, 6.225], [8.555, 5.945, 5.456], [9.135, 7.288, 6.175], [3.316, 4.052, 12.196], [5.539, 2.424, 8.965], [8.223, 7.359, 7.534], [0.26, 7.228, 6.353], [1.817, 6.752, 6.388], [8.934, 8.699, 5.374], [9.326, 0.516, 11.357], [0.935, 1.295, 23.338], [5.187, 4.852, 19.687], [3.53, 3.045, 22.253], [10.413, 8.26, 19.666], [8.778, 6.545, 22.23], [7.362, 6.261, 16.015], [2.413, 4.793, 21.957], [9.183, 6.611, 20.135], [7.658, 4.796, 21.945], [8.093, 2.84, 18.302], [4.9, 3.049, 23.726], [7.343, 10.039, 23.763], [6.195, 1.293, 23.349], [9.114, 9.988, 20.192], [3.531, 6.546, 22.25], [10.282, 4.883, 19.667], [8.776, 10.044, 22.229], [2.087, 3.042, 23.774], [9.478, 8.699, 17.944], [6.753, 8.505, 17.778], [7.952, 0.204, 16.533], [6.195, 4.794, 23.346], [10.145, 3.044, 23.705], [0.939, 4.792, 23.34], [1.505, 4.654, 18.311], [0.694, 2.576, 14.685], [4.073, 8.214, 17.946], [4.94, 1.301, 21.767], [4.94, 8.295, 21.766], [7.344, 6.545, 23.76], [2.086, 6.545, 23.766], [3.811, 9.907, 20.072], [7.659, 8.294, 21.942], [10.187, 1.298, 21.748], [8.972, 4.763, 18.169], [4.131, 4.702, 17.81], [10.188, 8.299, 21.75], [1.541, 8.284, 18.121], [1.111, 6.556, 19.848], [6.196, 8.292, 23.344], [2.636, 10.115, 18.401], [7.343, 3.046, 23.762], [0.939, 8.296, 23.337], [3.723, 6.509, 19.992], [3.528, 10.048, 22.249], [4.899, 10.048, 23.721], [5.524, 8.362, 15.333], [2.084, 10.045, 23.77], [2.511, 2.838, 18.352], [1.07, 10.225, 19.748], [5.333, 1.342, 19.68], [6.379, 9.943, 19.888], [10.146, 6.546, 23.704], [4.899, 6.546, 23.726], [4.369, 5.117, 14.943], [5.372, 8.239, 19.618], [3.944, 1.246, 18.291], [7.956, 10.096, 18.449], [3.356, 7.024, 13.127], [2.471, 6.432, 18.423], [8.776, 3.046, 22.23], [8.978, 5.133, 16.152], [2.412, 1.297, 21.955], [10.187, 4.793, 21.752], [8.213, 0.86, 13.913], [2.414, 8.298, 21.956], [4.938, 4.799, 21.767], [1.589, 1.136, 17.452], [10.143, 10.05, 23.703], [7.659, 1.294, 21.951], [6.378, 3.316, 19.481], [1.803, 1.123, 15.306], [2.774, 7.135, 15.874], [0.307, 8.276, 16.252], [10.484, 1.152, 19.891], [7.101, 7.966, 16.134], [2.959, 5.973, 14.462], [8.263, 9.779, 11.548], [0.04, 6.245, 16.413], [3.791, 3.107, 20.065], [2.976, 2.852, 16.213], [7.497, 7.195, 11.332], [4.428, 3.856, 16.165], [8.852, 10.386, 15.13], [5.871, 3.026, 15.946], [2.989, 9.86, 16.186], [9.042, 3.183, 20.158], [4.012, 8.442, 16.169], [6.266, 6.482, 19.652], [7.331, 2.762, 14.304], [1.038, 2.572, 19.719], [9.415, 1.269, 18.484], [8.415, 3.178, 16.325], [6.788, 1.277, 18.337], [0.142, 10.334, 15.3]]}, "structure_after_r2SCAN": {"cell_angstrom": [10.5, 10.5, 29.0], "elements": "O O O O O Si Si O O O O O O O Si O O Si O O O Si Si Si Si O O Si O O O Si O Si O O O O O O O Si O O O Si O Si O O Si Si O O Si O Si O O Si Si O O O Si O Si O O Si O Si Hf Hf Hf Hf Hf O O O O Hf O O Hf O Hf Hf Hf O O O O Hf O Hf O O O O O O O O O O O O O O O Hf Hf O Hf O Hf O O O Hf O Hf O O O O Hf O Hf O Hf Hf Hf O O O O O O O O O Hf O Dy Ge Ge Ge O O O O O Ge Ge O O O Ge O Dy O O O O O", "tags": "11101111001111100001111010001011000001101101100001000001001011000110000121212121212221212211122211122221221121121221221211112211111121221221221111111111111111111111111", "positions_angstrom": [[1.371, 8.455, 12.476], [0.205, 0.282, 12.256], [2.178, 4.336, 9.908], [6.349, 4.383, 5.708], [6.984, 8.856, 9.347], [2.176, 7.184, 11.884], [1.911, 4.343, 11.477], [2.664, 7.545, 10.383], [3.03, 7.819, 6.06], [0.044, 4.913, 8.438], [8.508, 1.901, 11.68], [9.475, 4.004, 14.01], [7.871, 4.63, 11.032], [5.403, 5.211, 11.167], [1.655, 10.056, 12.137], [4.617, 9.996, 6.229], [5.6, 1.878, 5.714], [1.66, 4.864, 8.495], [2.139, 3.711, 7.462], [1.303, 5.832, 11.795], [8.635, 8.109, 14.907], [8.111, 3.082, 10.614], [2.48, 8.87, 9.43], [7.954, 4.515, 5.972], [6.814, 5.831, 10.658], [3.749, 8.804, 8.409], [10.024, 2.492, 7.394], [2.183, 3.877, 5.842], [6.997, 2.654, 9.549], [4.959, 3.397, 7.788], [9.98, 0.317, 9.886], [0.502, 3.522, 13.728], [3.728, 3.622, 5.412], [8.817, 10.15, 6.108], [9.662, 0.844, 5.377], [1.021, 2.878, 5.246], [1.15, 9.013, 8.407], [5.94, 3.017, 12.57], [6.53, 6.299, 9.124], [2.187, 6.271, 7.9], [1.586, 4.644, 14.267], [4.891, 3.693, 11.583], [5.723, 0.973, 8.187], [9.517, 8.301, 9.771], [2.306, 10.039, 10.602], [6.803, 7.678, 8.259], [1.872, 5.429, 5.433], [10.202, 9.527, 8.891], [5.679, 7.827, 7.09], [2.545, 0.173, 13.33], [5.149, 3.364, 6.16], [10.038, 2.383, 5.766], [9.385, 9.998, 7.61], [8.171, 4.303, 7.588], [5.798, 0.552, 6.605], [4.596, 2.713, 10.27], [9.48, 3.697, 8.336], [8.848, 3.365, 5.226], [0.834, 3.33, 12.133], [4.233, 8.568, 6.895], [8.072, 8.495, 10.533], [9.482, 3.115, 9.8], [7.244, 10.468, 6.225], [8.555, 5.945, 5.456], [9.135, 7.288, 6.175], [3.367, 4.038, 12.182], [5.515, 2.41, 8.959], [8.223, 7.359, 7.534], [0.26, 7.228, 6.353], [1.817, 6.752, 6.388], [8.934, 8.699, 5.374], [9.34, 0.464, 11.403], [1.156, 0.769, 23.077], [5.392, 4.357, 19.424], [3.751, 2.52, 21.992], [10.57, 7.739, 19.398], [8.999, 6.02, 21.969], [7.442, 5.798, 15.782], [2.634, 4.268, 21.696], [9.388, 6.082, 19.871], [7.879, 4.27, 21.684], [8.268, 2.317, 18.054], [5.122, 2.524, 23.466], [7.564, 9.514, 23.502], [6.416, 0.768, 23.088], [9.274, 9.422, 19.934], [3.752, 6.021, 21.989], [10.516, 4.352, 19.406], [8.997, 9.519, 21.968], [2.308, 2.517, 23.513], [9.634, 8.198, 17.674], [6.884, 8.021, 17.502], [8.076, -0.272, 16.302], [6.416, 4.269, 23.086], [10.366, 2.519, 23.444], [1.16, 4.267, 23.079], [1.698, 4.164, 18.028], [0.75, 2.169, 14.55], [4.213, 7.721, 17.685], [5.161, 0.776, 21.507], [5.161, 7.77, 21.505], [7.565, 6.02, 23.5], [2.307, 6.02, 23.506], [3.993, 9.39, 19.815], [7.88, 7.769, 21.681], [10.408, 0.773, 21.487], [9.182, 4.228, 17.945], [4.316, 4.195, 17.547], [10.409, 7.773, 21.489], [1.685, 7.796, 17.895], [1.309, 6.042, 19.589], [6.418, 7.767, 23.084], [2.79, 9.617, 18.175], [7.564, 2.521, 23.502], [1.16, 7.77, 23.076], [3.924, 5.997, 19.724], [3.749, 9.523, 21.988], [5.12, 9.523, 23.46], [5.609, 7.896, 15.062], [2.306, 9.52, 23.51], [2.72, 2.366, 18.116], [1.24, 9.758, 19.512], [5.505, 0.824, 19.419], [6.551, 9.423, 19.639], [10.367, 6.021, 23.443], [5.12, 6.021, 23.465], [4.494, 4.722, 14.706], [5.547, 7.726, 19.342], [4.122, 0.731, 18.031], [8.12, 9.572, 18.204], [3.318, 6.794, 13.013], [2.652, 5.948, 18.157], [8.997, 2.52, 21.969], [9.067, 4.7, 15.967], [2.633, 0.772, 21.694], [10.408, 4.268, 21.491], [8.408, 0.491, 13.717], [2.635, 7.773, 21.696], [5.159, 4.274, 21.506], [1.751, 0.682, 17.279], [10.364, 9.525, 23.442], [7.88, 0.769, 21.691], [6.579, 2.824, 19.226], [1.889, 0.728, 15.171], [2.881, 6.64, 15.68], [0.483, 7.814, 16.007], [10.682, 0.707, 19.631], [7.199, 7.512, 15.841], [3.06, 5.532, 14.207], [8.247, 9.753, 11.515], [0.126, 5.799, 16.2], [4.002, 2.595, 19.807], [3.119, 2.388, 15.964], [7.506, 7.177, 11.316], [4.564, 3.406, 15.874], [8.98, 9.934, 14.903], [5.972, 2.538, 15.617], [3.044, 9.358, 15.952], [9.265, 2.624, 19.905], [4.104, 7.965, 15.912], [6.466, 5.98, 19.382], [7.495, 2.397, 14.041], [1.241, 2.129, 19.487], [9.6, 0.743, 18.229], [8.488, 2.735, 16.092], [6.963, 0.769, 18.111], [0.255, 9.894, 15.111]]}, "notes_on_the_results": {"known_limit": "Where our DFT code holds a lanthanide's 4f shell in the core, it uses pslibrary's PAW files with an added f projector. That projector was set by agreement with VASP, so a repeat in VASP isn't wholly independent. "}, "run_times": ["melt and quench of 2 cells with the learned potential PET-MAD, 64 runs (167 atoms): 2,056 to 4,812 s each on 4 vCPUs (AMD EPYC, Intel Xeon).", "r²SCAN relaxation in our DFT code, 127 runs (167 atoms): 103 to 2,742 s each on 16 vCPUs (AMD EPYC, Intel Xeon).", "HSE06 single point in our DFT code, 4 runs (167 atoms): 572 to 2,752 s each on 16 vCPUs (AMD EPYC, Intel Xeon)."]}